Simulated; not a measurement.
{"formula": "PbSnAt4", "space_group": "P2/m", "property": "band gap", "method": {"name": "HSE06, without phonons or spin–orbit coupling, but for the values that name the coupling", "program": "dft", "known_error": "In our tests on ten halides of Tl or Pb, HSE06 without spin–orbit coupling missed the measured gap by 0.3 eV on average, either way."}, "notes": ["The change that spin–orbit coupling makes to the gap is from HSE06 made self-consistent with it.", "In our tests on five halides of Tl or Pb, HSE06's gap with the coupling was 0.4 to 1.0 eV narrower than the measured one.", "Coordinates of k are in the reciprocal axes of the conventional cell.", "The remaining notes are on the crystal's structure and ground state.", "Nearly all the compounds of At from which the hull is built are copies of like elements' compounds, so a missing competing phase is likelier than usual.", "Spin–orbit coupling, left out unless a result names it, is strong in At. In our r²SCAN tests it raised four astatides' formation energies by 0.2 eV per At atom, lowered KAtF₄'s by as much, and narrowed the astatides' gaps by up to 0.9 eV.", "The ground state's two gaps alone don't show whether spin–orbit coupling has inverted the bands."], "caution": "Some of these results are doubtful; see the notes after them.", "structure": {"cell": {"a": 7.224, "b": 4.573, "c": 7.925, "beta": 90.04}, "sites": [["Pb", "1a", 0, 0, 0], ["Sn", "1f", 0, 0.5, 0.5], ["At", "2m", 0.2693, 0, 0.3375], ["At", "2n", 0.2729, 0.5, 0.8293]], "relaxed_in": "r²SCAN+rVV10", "starting_structure": "a guess, made by putting other elements into another crystal's structure, with its cell estimated from like compounds, by learned potentials and a fit to DFT's volumes"}, "values": {"band_gap_eV": 1.77, "gap_type": "direct", "valence_top_at": "zone-boundary point k = (0.5, 0, 0)", "conduction_bottom_at": "zone-boundary point k = (0.5, 0, 0)", "least_direct_gap_eV": 1.77, "band_gap_with_spin_orbit_eV": 0.79, "least_direct_gap_with_spin_orbit_eV": 0.79}, "ground_state": {"method": "r²SCAN+rVV10", "program": "dft", "energy_above_hull_meV_per_atom": 0, "band_gap_eV": 1.5, "band_gap_with_spin_orbit_eV": 0.63, "magnetic_order": "none"}, "notes_on_the_results": {"notes": ["In so narrow a gap the coupling may have inverted the bands, which this calculation doesn't check."]}, "run_times": {"this_property": ["HSE06 single point with band energies, 3 runs (6 atoms): from 20 s (18 k-points, bands at 4 k-points) to 29 s (48 k-points, bands at 3 k-points) on 16 vCPUs (Intel Xeon), summing to 69 s.", "HSE06+SOC single point with band energies (6 atoms, 45 k-points, bands at 1 k-point): 7.2 min on 32 vCPUs (Intel Xeon).", "Together these used 4.2 vCPU-hours."]}}